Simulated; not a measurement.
{"formula": "Ca2AgFeO3Se", "space_group": "P4/nmm", "property": "vacancy", "of": {"defect": "Se vacancy", "charge": 0}, "method": {"name": "r²SCAN supercell, relaxed in a fixed cell", "program": "dft", "known_error": "In 25 pure metals the vacancy's energy was 0.3 eV from the measured one on average and up to 1.1 eV off, and five vacancies other than O's in compounds with a gap were 0.2 to 1.1 eV too low; no alloy or metallic compound was checked, and of magnetic compounds only two oxides, whose O vacancies were 0.3 and 0.9 eV too high."}, "notes": ["It is in an antiferromagnetic supercell of 128 atoms that repeats every 11.0 Å.", "In the compound the chemical potential of Se is at most its element's, and wherever it is lower, the vacancy costs less by as much.", "Only the neutral defect was calculated, though in a crystal with a gap a charged one may cost less.", "The remaining notes are on the crystal's structure and ground state.", "r²SCAN can choose the wrong magnetic order, or give one to a crystal that really has none."], "caution": "Some of these results are doubtful; see the notes after them.", "values": {"formation_energy_with_its_atom_put_in_its_element_eV": 2.1, "the_same_with_no_atom_moved_eV": 2.64, "element_as": "trigonal Se (space group P3_121)", "change_of_net_moment_muB": 0.0}, "structure": {"origin_choice": 2, "cell": {"a": 3.877, "c": 16.014}, "sites": [["Ag", "2a", 0.75, 0.25, 0], ["Ca", "2c", 0.25, 0.25, 0.2136], ["Ca", "2c", 0.25, 0.25, 0.4191], ["Fe", "2c", 0.25, 0.25, 0.6747], ["O", "2c", 0.25, 0.25, 0.5577], ["O", "4f", 0.75, 0.25, 0.3053], ["Se", "2c", 0.25, 0.25, 0.8755]], "relaxed_in": "r²SCAN", "starting_structure": "a calculated one from the Open Quantum Materials Database"}, "ground_state": {"method": "r²SCAN", "program": "dft", "energy_above_hull_meV_per_atom": 26, "magnetic_order": "antiferromagnetic"}, "notes_on_the_results": {"notes": ["Another defect let the crystal relax to a form that is 8 meV per atom lower, so the crystal is unstable at 0 K, and these numbers are for the undistorted form.", "Relaxing moves the nearest atoms: 4 Ag by 0.26 Å inwards; 4 Ca by 0.05 Å outwards; 1 Fe by 0.07 Å inwards.", "The crystal's gap in r²SCAN is 1.55 eV, and the vacancy leaves 2.0 electrons in it, about 0.3 eV above the valence band.", "A learned potential (PET-OMat) finds the crystal itself ready to distort, which may be its own error, so DFT started from the undistorted crystal. Other minima weren't looked for, and one may be lower.", "The remaining notes are on the crystal's structure and ground state.", "Without a U, the gap in r²SCAN of a compound with moments on an open d shell can be several times too narrow."]}, "run_times": {"this_property": ["The learned potential PET-OMat, relaxations of a supercell with a vacancy (127 atoms, 1 defect position): 3.4 min on 16 vCPUs (AMD EPYC).", "r²SCAN relaxation in a fixed cell, 2 runs (4 k-points, spin-polarised): 1.9 min (128 atoms, 6 steps) and 2.1 min (127 atoms, 7 steps) on 16 vCPUs (AMD EPYC).", "r²SCAN single point, 3 runs (spin-polarised): from 18 s (32 atoms, 32 k-points) to 2.3 min (127 atoms, 8 k-points) on 16 vCPUs (AMD EPYC), summing to 3.7 min.", "r²SCAN single point (32 atoms, 16 k-points, spin-polarised): 41 s on 4 vCPUs (Intel Xeon).", "Together these used 3.0 vCPU-hours.", "Its runs, timed or not, include those on the perfect crystal, but not any shared ones behind its element's energy."]}}